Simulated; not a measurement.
{"formula": "Nd2CuO4", "space_group": "I4/mmm", "property": "the optical frequencies, with the atoms that move in each", "method": {"name": "lattice dynamics at Γ, starting from the crystal as relaxed in AM05", "program": "VASP 6.6.1", "run_in": "AM05", "as_run": ["VASP calculated the vibrations at Γ from displacements in AM05, for the relaxed crystal."], "in_general": "The harmonic frequencies at the zone centre of the primitive cell are calculated in the ground state's own method and magnetic order, for a metal or an insulator. They leave out the longitudinal shift, anharmonicity and the rest of the zone, so they can't show that a crystal is stable. Against 15 or more crystals' measurements, r²SCAN's and HSE06's highest frequency was typically 2 or 3% off, more if soft. Our DFT code gives the force constants, or VASP the forces on displaced atoms, from which our own scripts take them. The scripts impose the crystal's symmetry and the acoustic sum rule, and find the modes.", "caveats": ["Our PAW files hold the 4f electrons of Nd in the core, as those of a trivalent ion, so its 4f moments and levels are left out unless a method treats that shell by name."]}, "notes": ["VASP calculated the vibrations at Γ from displacements in AM05, for the relaxed crystal."], "structure": {"cell": {"a": 3.924, "c": 12.206}, "sites": [["Nd", "4e", 0, 0, 0.3507], ["Cu", "2a", 0, 0, 0], ["O", "4c", 0, 0.5, 0], ["O", "4d", 0, 0.5, 0.25]], "relaxed_in": "AM05", "starting_structure": "a measured one from the Crystallography Open Database"}, "values": {"lowest_optical_vibration_at_Γ_in_cm⁻¹": 115, "highest_vibration_at_Γ_without_the_longitudinal_shift_in_cm⁻¹": 507}, "notes_on_the_results": {"notes": ["Optical vibrations at Γ in cm⁻¹, each with the element that has the largest share of its kinetic energy: 115 (×2, 52% Cu), 119 (80% Cu), 121 (×2, 99% Nd), 226 (100% Nd), 249 (86% O), 250 (100% O), 262 (×2, 80% O), 348 (100% O), 362 (×2, 90% O), 490 (×2, 88% O), 500 (97% O), 507 (×2, 99% O).", "Each element's frequency in cm⁻¹, if one of its atoms moved in every primitive cell, all in step, with the other atoms held, as a root mean square over sites and directions: Nd 146, Cu 198 and O 384. That leaves out the forces between an atom and its own copies, the nearest 3.9 Å away, so an atom that moved alone could be far faster. The root mean square of all the frequencies at Γ, with the three acoustic ones as zero, is 310 cm⁻¹."]}, "run_times": {"this_calculation": ["VASP, AM05 forces in one displaced cell for Γ phonons, 9 runs (7 atoms, 972 k-points): 47 s to 1.9 min each on 16 vCPUs, summing to 12 min."]}}